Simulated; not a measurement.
{"formula": "C20H24Br2N8O6S2", "space_group": "P-1", "property": "band gap", "method": {"name": "HSE06, without phonons or spin–orbit coupling, but for the values that name the coupling", "program": "dft", "known_error": ""}, "notes": ["Coordinates of k are in the reciprocal axes of the conventional cell."], "values": {"band_gap_eV": 3.19, "gap_type": "indirect", "valence_top_at": "zone-boundary point k = (0, 0, 0.5)", "conduction_bottom_at": "zone-boundary point k = (0.5, 0, −0.5)", "least_direct_gap_eV": 3.23, "least_direct_gap_at": "zone-boundary point k = (−0.5, 0.5, 0.5)", "band_gap_with_spin_orbit_eV": 3.19}, "structure": {"cell": {"a": 6.195, "b": 7.158, "c": 14.878, "alpha": 90.9, "beta": 101.46, "gamma": 92.41}, "sites": [["C", "2i", 0.0334, 0.2247, 0.2398], ["C", "2i", 0.0656, 0.1566, 0.1565], ["C", "2i", 0.1045, 0.9486, 0.9011], ["C", "2i", 0.1685, 0.8122, 0.734], ["C", "2i", 0.2788, 0.5435, 0.9811], ["C", "2i", 0.3048, 0.9858, 0.8741], ["C", "2i", 0.337, 0.9182, 0.79], ["C", "2i", 0.3751, 0.4768, 0.9108], ["C", "2i", 0.4043, 0.5656, 0.0692], ["C", "2i", 0.4309, 0.7698, 0.4077], ["H", "2i", 0.1078, 0.5793, 0.9661], ["H", "2i", 0.1635, 0.3078, 0.2841], ["H", "2i", 0.1699, 0.9146, 0.4304], ["H", "2i", 0.1735, 0.5768, 0.403], ["H", "2i", 0.2186, 0.1865, 0.1336], ["H", "2i", 0.2674, 0.3251, 0.5985], ["H", "2i", 0.2739, 0.0845, 0.5801], ["H", "2i", 0.2782, 0.4584, 0.8419], ["H", "2i", 0.3848, 0.048, 0.4009], ["H", "2i", 0.4347, 0.0654, 0.9202], ["H", "2i", 0.4308, 0.486, 0.4081], ["H", "2i", 0.4917, 0.9463, 0.7684], ["O", "2i", 0.0764, 0.8459, 0.5585], ["O", "2i", 0.1156, 0.5311, 0.6188], ["O", "2i", 0.4402, 0.7396, 0.6268], ["N", "2i", 0.0908, 0.0185, 0.9885], ["N", "2i", 0.3097, 0.9204, 0.405], ["N", "2i", 0.3392, 0.5995, 0.4112], ["N", "2i", 0.3564, 0.2098, 0.5953], ["S", "2i", 0.203, 0.7251, 0.6261], ["Br", "2i", 0.2722, 0.6593, 0.1647]], "relaxed_in": "r²SCAN+rVV10", "starting_structure": "a measured one from the Crystallography Open Database"}, "ground_state": {"method": "r²SCAN+rVV10", "program": "dft", "energy_above_hull_meV_per_atom": 221, "band_gap_eV": 2.07, "magnetic_order": "none"}, "notes_on_the_results": {"notes": ["Spin–orbit coupling doesn't change the gap in r²SCAN on this structure, and so is taken not to change HSE06's.", "The remaining notes are on the crystal's structure and ground state.", "Its volume ends 5% smaller than in the measured structure from which it began. The calculation leaves out thermal and zero-point expansion."]}, "run_times": {"this_property": ["HSE06 single point with band energies (62 atoms, 16 k-points, bands at 4 k-points): 55 s on 32 vCPUs (Intel Xeon).", "r²SCAN single point, 2 runs (62 atoms): 8 s (16 k-points) and 27 s (60 k-points) on 16 vCPUs.", "r²SCAN single point with band energies, 2 runs (62 atoms, 16 k-points): 16 s (bands at 47 k-points) and 25 s (bands at 75 k-points) on 16 vCPUs (AMD EPYC).", "r²SCAN+SOC single point with band energies (62 atoms, 16 k-points, with a search for the band edges over many further k-points): 39 s on 16 vCPUs (AMD EPYC).", "Together these used 60 vCPU-minutes.", "Of these, the runs added for a study of the band edges with spin–orbit coupling (methods run: r²SCAN, r²SCAN+SOC) used 31 vCPU-minutes.", "A calculation may also rest on runs that weren't added for it."]}}